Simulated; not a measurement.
{"formula": "VB2", "space_group": "P6/mmm", "property": "relaxed structure and ground state", "method": {"name": "PBEsol", "program": "VASP 6.6.1", "in_general": "The crystal is relaxed with density functional theory in VASP, a plane-wave PAW code, using PBEsol, a GGA functional, with spin. DFT starts from a learned potential's guess (PET-MAD or PET-OMat) where that lies near the starting structure, and from the starting structure too where the guess goes far. A few collinear magnetic orders are tried wherever a moment survives, and the relaxation keeps the starting symmetry unless such an order lowers it. All this is at 0 K, for perfectly ordered crystals, without zero-point energy, spin–orbit coupling, a Hubbard U or long-range dispersion forces. VASP gives the energies, forces and stresses, and our own optimiser moves the atoms and the cell, with the stress corrected for the finite cutoff."}, "values": {"volume_Å3_per_atom": 7.66, "density_g_per_cm3": 5.24, "formation_energy_eV_per_atom": -0.798, "band_gap_eV": 0.0, "magnetic_order": "none"}, "structure": {"cell": {"a": 2.981, "c": 2.988}, "sites": [["V", "1a", 0, 0, 0], ["B", "2d", "1/3", "2/3", 0.5]], "relaxed_in": "PBEsol", "starting_structure": "a measured one from the Crystallography Open Database", "before_relaxation": {"space_group": "P6/mmm", "cell": {"a": 2.998, "c": 3.056}, "sites": [["V", "1a", 0, 0, 0], ["B", "2d", "1/3", "2/3", 0.5]]}}, "measured": ["Measured at 295 K: a = 2.998 Å and c = 3.056 Å (Terlan et al., Acta Crystallographica B, 2015; COD 2107290). The relaxed volume is 3.3% smaller."], "notes_on_the_results": {"notes": ["Relaxed VB₂: space group P6/mmm, 3 atoms in the primitive cell, 7.66 Å³ per atom, 5.24 g/cm³", "Neighbours: V has 12 B at 2.28 Å and 8 V (6 at 2.98 and 2 at 2.99 Å). B has 3 B at 1.72 Å and 6 V at 2.28 Å.", "Formation energy: −0.798 eV per atom, from bcc V (space group Im-3m) and α-rhombohedral B (space group R-3m).", "Magnetism: no moments. No lower state came from starting with parallel spins.", "Band gap (PBEsol): none, so it is a metal. The density of states at the Fermi level, averaged over about 0.1 eV, is 0.40 per eV per atom."]}, "run_times": {"this_calculation": ["VASP, PBEsol single point, 3 runs (3 atoms, light settings): from 7 s (11×11×11 k-mesh) to 12 s (11×11×11 k-mesh, spin-polarised) on 16 vCPUs, summing to 28 s.", "The learned potential PET-OMat, finite-difference Hessian to precondition DFT's relaxation, 2 runs (3 atoms): 10 to 11 s each on 4 vCPUs (AMD EPYC).", "VASP, PBEsol relaxation, 2 runs (3 atoms, 3 steps): 21 s (10×10×10 k-mesh) and 37 s (18×18×18 k-mesh) on 16 vCPUs (AMD EPYC).", "VASP, PBEsol single point with band energies (3 atoms, 13×13×13 k-mesh, bands at 360 k-points): 17 s on 16 vCPUs (AMD EPYC).", "Together these used 29 vCPU-minutes."]}}